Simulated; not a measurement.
{"material": "amorphous Y₀.₆Zn₀.₄O₁.₃ on GaN", "family": "amorphous insulators on GaN and silicon carbide", "design": {"channel": "GaN", "host": "Y", "guest": "Zn", "share": 0.4, "nitrogen": 0}, "what": "one periodic stack of amorphous Y₀.₆Zn₀.₄O₁.₃ and GaN(0001), with two interfaces", "formula": "Ga120Y30Zn20H18N120O74", "method": "Quenched from the melt with the learned potential PET-MAD, and partly relaxed in r²SCAN with the channel's inner planes held. The barriers use this stack's line-up, HSE06 edges for the channel, and dielectric-dependent PBE0 edges for the vibrating glass. The channel is two mirrored halves, whose backs are capped with hydrogen and face each other across a gap.", "check_against_measurements": {"summary": "Barriers for holes were compared with 18 photoemission values from three groups, mostly of simple oxides on GaN. A change of insulator within one group's values was 0.63 eV off, against 1.03 eV for predicting no change, but among the metal oxides alone it was hardly better than predicting no change. Barriers for electrons failed the same check (1.6 eV off, no better than no change), and oxynitrides, the interface's own dipole and the other properties are unchecked.", "properties": {"barrier for holes": {"bar": "missed, with an error in a change of 0.63 eV, where 0.5 was allowed and predicting no change gives 1.03", "least_change_taken_as_resolved": "0.65 eV"}}, "failed": {"barrier for electrons": "an error in a change of 1.63 eV, against a bar of 0.50 and 1.60 for predicting no change"}}, "known_limit": "Against 12 measured cases on GaN and SiC, ten of this method's conduction edges were within about 0.8 eV, as often high as low. MgO's was about 3 eV too low, and that of an oxide of Al and Ti 1.5 eV too high. So a change in the barrier for electrons between insulators was no better than predicting none.", "caveats": ["By our own rule, a cell is partly crystallised if its cations' strongest Bragg peak is over half a perfect crystal's. Glassy ones have 0.15 to 0.4 of it, and some lie between.", "The hybrid's gaps of these glasses can miss those of real films by about 2 eV either way. Silica's is 9.9 eV against a measured 8.9 (Afanas'ev and Stesmans, 2000), and MgO's barriers on GaN are 2.3 eV for holes and 0.1 for electrons, against a measured 1.2 and 2.8 (Supardan and colleagues, 2019)."], "quench_ps": 13.8, "partly_crystallised": false, "strongest_bragg_peak_of_the_cations": 0.256, "barriers_ev": {"electrons": 0.816, "holes": 0.803}, "r2scan_gap_at_one_k_point_ev": 2.077, "largest_force_left_ev_angstrom": 0.243, "structure_from_learned_potential": {"lattice_angstrom": [[9.567, 5.524, 0.0], [-9.567, 5.524, 0.0], [0.0, 0.0, 47.493]], "sites_fractional": [["Ga", 0.9995, 0.5047, 0.5914], ["Ga", 0.1675, 0.8383, 0.5916], ["Ga", 0.9986, 0.001, 0.5902], ["Ga", 0.1671, 0.3392, 0.5912], ["Ga", 0.3336, 0.6723, 0.5944], ["Ga", 0.3326, 0.1705, 0.5902], ["Ga", 0.5028, 0.507, 0.5899], ["Ga", 0.6643, 0.8381, 0.5887], ["Ga", 0.4988, 0.0023, 0.5912], ["Ga", 0.6677, 0.3371, 0.59], ["Ga", 0.8343, 0.6687, 0.5897], ["Ga", 0.8359, 0.1724, 0.59], ["N", 0.1681, 0.6712, 0.5784], ["N", 0.3336, 0.0042, 0.5776], ["N", 0.1661, 0.1711, 0.5777], ["N", 0.3338, 0.5057, 0.5783], ["N", 0.4961, 0.8358, 0.5773], ["N", 0.4993, 0.3371, 0.5772], ["N", 0.6685, 0.6722, 0.5766], ["N", 0.8338, 0.0048, 0.5768], ["N", 0.6665, 0.1679, 0.5775], ["N", 0.8336, 0.5017, 0.5766], ["N", 0.0019, 0.8368, 0.577], ["N", 0.0014, 0.3388, 0.5774], ["Ga", 0.1675, 0.6673, 0.537], ["Ga", 0.3333, 0.0002, 0.5363], ["Ga", 0.1667, 0.1675, 0.5363], ["Ga", 0.3333, 0.5014, 0.5368], ["Ga", 0.4984, 0.833, 0.5363], ["Ga", 0.4999, 0.3338, 0.536], ["Ga", 0.6671, 0.6672, 0.5357], ["Ga", 0.8336, 0.0007, 0.5358], ["Ga", 0.6664, 0.1663, 0.5362], ["Ga", 0.8338, 0.5001, 0.5359], ["Ga", 0.0007, 0.8338, 0.5361], ["Ga", 0.0004, 0.3343, 0.5362], ["N", 0.0, 0.5, 0.5226], ["N", 0.1667, 0.8333, 0.5226], ["N", 0.0, 0.0, 0.5226], ["N", 0.1667, 0.3333, 0.5226], ["N", 0.3333, 0.6667, 0.5226], ["N", 0.3333, 0.1667, 0.5226], ["N", 0.5, 0.5, 0.5226], ["N", 0.6667, 0.8333, 0.5226], ["N", 0.5, 0.0, 0.5226], ["N", 0.6667, 0.3333, 0.5226], ["N", 0.8333, 0.6667, 0.5226], ["N", 0.8333, 0.1667, 0.5226], ["Ga", 0.0, 0.5, 0.4814], ["Ga", 0.1667, 0.8333, 0.4814], ["Ga", 0.0, 0.0, 0.4814], ["Ga", 0.1667, 0.3333, 0.4814], ["Ga", 0.3333, 0.6667, 0.4814], ["Ga", 0.3333, 0.1667, 0.4814], ["Ga", 0.5, 0.5, 0.4814], ["Ga", 0.6667, 0.8333, 0.4814], ["Ga", 0.5, 0.0, 0.4814], ["Ga", 0.6667, 0.3333, 0.4814], ["Ga", 0.8333, 0.6667, 0.4814], ["Ga", 0.8333, 0.1667, 0.4814], ["N", 0.1667, 0.6667, 0.4679], ["N", 0.3333, 1.0, 0.4679], ["N", 0.1667, 0.1667, 0.4679], ["N", 0.3333, 0.5, 0.4679], ["N", 0.5, 0.8333, 0.4679], ["N", 0.5, 0.3333, 0.4679], ["N", 0.6667, 0.6667, 0.4679], ["N", 0.8333, 1.0, 0.4679], ["N", 0.6667, 0.1667, 0.4679], ["N", 0.8333, 0.5, 0.4679], ["N", 0.0, 0.8333, 0.4679], ["N", 1.0, 0.3333, 0.4679], ["Ga", 0.1667, 0.6667, 0.4267], ["Ga", 0.3333, 1.0, 0.4267], ["Ga", 0.1667, 0.1667, 0.4267], ["Ga", 0.3333, 0.5, 0.4267], ["Ga", 0.5, 0.8333, 0.4267], ["Ga", 0.5, 0.3333, 0.4267], ["Ga", 0.6667, 0.6667, 0.4267], ["Ga", 0.8333, 1.0, 0.4267], ["Ga", 0.6667, 0.1667, 0.4267], ["Ga", 0.8333, 0.5, 0.4267], ["Ga", 0.0, 0.8333, 0.4267], ["Ga", 1.0, 0.3333, 0.4267], ["N", 0.0, 0.5, 0.4132], ["N", 0.1667, 0.8333, 0.4132], ["N", 0.0, 0.0, 0.4132], ["N", 0.1667, 0.3333, 0.4132], ["N", 0.3333, 0.6667, 0.4132], ["N", 0.3333, 0.1667, 0.4132], ["N", 0.5, 0.5, 0.4132], ["N", 0.6667, 0.8333, 0.4132], ["N", 0.5, 0.0, 0.4132], ["N", 0.6667, 0.3333, 0.4132], ["N", 0.8333, 0.6667, 0.4132], ["N", 0.8333, 0.1667, 0.4132], ["Ga", 0.0, 0.5, 0.372], ["Ga", 0.1667, 0.8333, 0.372], ["Ga", 0.0, 0.0, 0.372], ["Ga", 0.1667, 0.3333, 0.372], ["Ga", 0.3333, 0.6667, 0.372], ["Ga", 0.3333, 0.1667, 0.372], ["Ga", 0.5, 0.5, 0.372], ["Ga", 0.6667, 0.8333, 0.372], ["Ga", 0.5, 0.0, 0.372], ["Ga", 0.6667, 0.3333, 0.372], ["Ga", 0.8333, 0.6667, 0.372], ["Ga", 0.8333, 0.1667, 0.372], ["N", 0.1667, 0.6667, 0.3586], ["N", 0.3333, 1.0, 0.3586], ["N", 0.1667, 0.1667, 0.3586], ["N", 0.3333, 0.5, 0.3586], ["N", 0.5, 0.8333, 0.3586], ["N", 0.5, 0.3333, 0.3586], ["N", 0.6667, 0.6667, 0.3586], ["N", 0.8333, 1.0, 0.3586], ["N", 0.6667, 0.1667, 0.3586], ["N", 0.8333, 0.5, 0.3586], ["N", 0.0, 0.8333, 0.3586], ["N", 1.0, 0.3333, 0.3586], ["H", 0.3333, 1.0, 0.3371], ["H", 0.1667, 0.1667, 0.3371], ["H", 0.3333, 0.5, 0.3371], ["H", 0.5, 0.8333, 0.3371], ["H", 0.6667, 0.6667, 0.3371], ["H", 0.6667, 0.1667, 0.3371], ["H", 0.8333, 0.5, 0.3371], ["H", 0.0, 0.8333, 0.3371], ["H", 1.0, 0.3333, 0.3371], ["Ga", 0.0026, 0.4984, 0.0015], ["Ga", 0.1691, 0.8316, 0.0075], ["Ga", 0.0057, 0.0016, 0.9976], ["Ga", 0.1687, 0.3341, 0.0004], ["Ga", 0.3406, 0.6701, 0.0003], ["Ga", 0.3319, 0.1612, 0.998], ["Ga", 0.5061, 0.5017, 0.9987], ["Ga", 0.6695, 0.834, 0.0012], ["Ga", 0.5023, 0.0012, 0.9986], ["Ga", 0.6678, 0.3309, 0.0066], ["Ga", 0.8358, 0.6671, 0.9969], ["Ga", 0.8401, 0.1639, 0.9959], ["N", 0.1711, 0.6658, 0.0148], ["N", 0.3357, 1.0, 0.0139], ["N", 0.169, 0.1665, 0.013], ["N", 0.3391, 0.5014, 0.0131], ["N", 0.5033, 0.8366, 0.0141], ["N", 0.4991, 0.3295, 0.0131], ["N", 0.6714, 0.6656, 0.013], ["N", 0.8393, 0.0001, 0.0129], ["N", 0.673, 0.1659, 0.0125], ["N", 0.8343, 0.5013, 0.0131], ["N", 0.0006, 0.8312, 0.0129], ["N", 0.0004, 0.331, 0.0135], ["Ga", 0.1678, 0.6653, 0.0559], ["Ga", 0.3357, 0.0023, 0.0553], ["Ga", 0.1665, 0.1662, 0.054], ["Ga", 0.3341, 0.5, 0.0543], ["Ga", 0.5004, 0.8336, 0.0547], ["Ga", 0.498, 0.333, 0.0549], ["Ga", 0.6671, 0.6663, 0.0542], ["Ga", 0.8347, 0.0008, 0.0539], ["Ga", 0.6683, 0.1646, 0.0546], ["Ga", 0.8347, 0.5021, 0.0551], ["Ga", 0.9979, 0.8335, 0.0548], ["Ga", 0.9995, 0.3315, 0.0543], ["N", 0.0, 0.5, 0.0682], ["N", 0.1667, 0.8333, 0.0682], ["N", 0.0, 0.0, 0.0682], ["N", 0.1667, 0.3333, 0.0682], ["N", 0.3333, 0.6667, 0.0682], ["N", 0.3333, 0.1667, 0.0682], ["N", 0.5, 0.5, 0.0682], ["N", 0.6667, 0.8333, 0.0682], ["N", 0.5, 0.0, 0.0682], ["N", 0.6667, 0.3333, 0.0682], ["N", 0.8333, 0.6667, 0.0682], ["N", 0.8333, 0.1667, 0.0682], ["Ga", 0.0, 0.5, 0.1094], ["Ga", 0.1667, 0.8333, 0.1094], ["Ga", 0.0, 0.0, 0.1094], ["Ga", 0.1667, 0.3333, 0.1094], ["Ga", 0.3333, 0.6667, 0.1094], ["Ga", 0.3333, 0.1667, 0.1094], ["Ga", 0.5, 0.5, 0.1094], ["Ga", 0.6667, 0.8333, 0.1094], ["Ga", 0.5, 0.0, 0.1094], ["Ga", 0.6667, 0.3333, 0.1094], ["Ga", 0.8333, 0.6667, 0.1094], ["Ga", 0.8333, 0.1667, 0.1094], ["N", 0.1667, 0.6667, 0.1228], ["N", 0.3333, 1.0, 0.1228], ["N", 0.1667, 0.1667, 0.1228], ["N", 0.3333, 0.5, 0.1228], ["N", 0.5, 0.8333, 0.1228], ["N", 0.5, 0.3333, 0.1228], ["N", 0.6667, 0.6667, 0.1228], ["N", 0.8333, 1.0, 0.1228], ["N", 0.6667, 0.1667, 0.1228], ["N", 0.8333, 0.5, 0.1228], ["N", 0.0, 0.8333, 0.1228], ["N", 1.0, 0.3333, 0.1228], ["Ga", 0.1667, 0.6667, 0.1641], ["Ga", 0.3333, 1.0, 0.1641], ["Ga", 0.1667, 0.1667, 0.1641], ["Ga", 0.3333, 0.5, 0.1641], ["Ga", 0.5, 0.8333, 0.1641], ["Ga", 0.5, 0.3333, 0.1641], ["Ga", 0.6667, 0.6667, 0.1641], ["Ga", 0.8333, 1.0, 0.1641], ["Ga", 0.6667, 0.1667, 0.1641], ["Ga", 0.8333, 0.5, 0.1641], ["Ga", 0.0, 0.8333, 0.1641], ["Ga", 1.0, 0.3333, 0.1641], ["N", 0.0, 0.5, 0.1775], ["N", 0.1667, 0.8333, 0.1775], ["N", 0.0, 0.0, 0.1775], ["N", 0.1667, 0.3333, 0.1775], ["N", 0.3333, 0.6667, 0.1775], ["N", 0.3333, 0.1667, 0.1775], ["N", 0.5, 0.5, 0.1775], ["N", 0.6667, 0.8333, 0.1775], ["N", 0.5, 0.0, 0.1775], ["N", 0.6667, 0.3333, 0.1775], ["N", 0.8333, 0.6667, 0.1775], ["N", 0.8333, 0.1667, 0.1775], ["Ga", 0.0, 0.5, 0.2187], ["Ga", 0.1667, 0.8333, 0.2187], ["Ga", 0.0, 0.0, 0.2187], ["Ga", 0.1667, 0.3333, 0.2187], ["Ga", 0.3333, 0.6667, 0.2187], ["Ga", 0.3333, 0.1667, 0.2187], ["Ga", 0.5, 0.5, 0.2187], ["Ga", 0.6667, 0.8333, 0.2187], ["Ga", 0.5, 0.0, 0.2187], ["Ga", 0.6667, 0.3333, 0.2187], ["Ga", 0.8333, 0.6667, 0.2187], ["Ga", 0.8333, 0.1667, 0.2187], ["N", 0.1667, 0.6667, 0.2322], ["N", 0.3333, 1.0, 0.2322], ["N", 0.1667, 0.1667, 0.2322], ["N", 0.3333, 0.5, 0.2322], ["N", 0.5, 0.8333, 0.2322], ["N", 0.5, 0.3333, 0.2322], ["N", 0.6667, 0.6667, 0.2322], ["N", 0.8333, 1.0, 0.2322], ["N", 0.6667, 0.1667, 0.2322], ["N", 0.8333, 0.5, 0.2322], ["N", 0.0, 0.8333, 0.2322], ["N", 1.0, 0.3333, 0.2322], ["H", 0.3333, 1.0, 0.2537], ["H", 0.1667, 0.1667, 0.2537], ["H", 0.3333, 0.5, 0.2537], ["H", 0.5, 0.8333, 0.2537], ["H", 0.6667, 0.6667, 0.2537], ["H", 0.6667, 0.1667, 0.2537], ["H", 0.8333, 0.5, 0.2537], ["H", 0.0, 0.8333, 0.2537], ["H", 1.0, 0.3333, 0.2537], ["Zn", 0.7231, 0.0734, 0.882], ["Zn", 0.6669, 0.5403, 0.9345], ["O", 0.3499, 0.6818, 0.633], ["O", 0.5009, 0.4664, 0.7942], ["Y", 0.4277, 0.1103, 0.8439], ["Y", 0.8348, 0.132, 0.7045], ["O", 0.4119, 0.0501, 0.7477], ["O", 0.2979, 0.5403, 0.7282], ["O", 0.4535, 0.7596, 0.7913], ["O", 0.1715, 0.8499, 0.6309], ["O", 0.2014, 0.5465, 0.8252], ["Y", 0.7116, 0.2693, 0.7762], ["O", 0.9987, 0.3349, 0.6889], ["Y", 0.6845, 0.8776, 0.7757], ["Y", 0.7282, 0.4132, 0.8708], ["O", 0.4471, 0.8419, 0.7067], ["O", 0.6549, 0.3252, 0.6284], ["O", 0.342, 0.6804, 0.9615], ["Zn", 0.8522, 0.7106, 0.8216], ["O", 0.9975, 0.5084, 0.6303], ["Y", 0.2785, 0.5686, 0.7721], ["O", 0.0168, 0.9865, 0.9594], ["O", 0.4726, 0.3293, 0.8563], ["O", 0.0237, 0.5244, 0.9642], ["O", 0.7559, 0.9208, 0.6805], ["Y", 0.1498, 0.1667, 0.6556], ["O", 0.8863, 0.2801, 0.8083], ["Y", 0.1207, 0.8195, 0.8635], ["Y", 0.518, 0.8591, 0.6629], ["Y", 0.3874, 0.9305, 0.786], ["Y", 0.9656, 0.5937, 0.9283], ["O", 0.9905, 0.0065, 0.6289], ["Zn", 0.0374, 0.7444, 0.761], ["O", 0.5153, 0.4818, 0.9602], ["O", 0.6653, 0.852, 0.6276], ["O", 0.9224, 0.2203, 0.8823], ["O", 0.1791, 0.3493, 0.9616], ["Y", 0.0099, 0.6807, 0.6545], ["Y", 0.881, 0.8741, 0.7162], ["Y", 0.9956, 0.5235, 0.8083], ["O", 0.3331, 0.8761, 0.8381], ["O", 0.102, 0.7983, 0.909], ["O", 0.7686, 0.7561, 0.7916], ["Y", 0.6832, 0.5671, 0.7649], ["Zn", 0.4871, 0.6916, 0.7155], ["Y", 0.0185, 0.2203, 0.7788], ["O", 0.6305, 0.3896, 0.6897], ["O", 0.5777, 0.3421, 0.7502], ["O", 0.1007, 0.6654, 0.6954], ["O", 0.6537, 0.7275, 0.7384], ["Zn", 0.3295, 0.0057, 0.6478], ["O", 0.509, 0.6536, 0.6766], ["O", 0.8428, 0.1824, 0.6303], ["O", 0.7103, 0.5766, 0.8468], ["Zn", 0.7318, 0.116, 0.8266], ["Zn", 0.1896, 0.0767, 0.7153], ["O", 0.1641, 0.3463, 0.6308], ["O", 0.2454, 0.0456, 0.8746], ["Y", 0.6782, 0.7545, 0.8669], ["O", 0.4965, 0.0066, 0.961], ["O", 0.8445, 0.6705, 0.9579], ["O", 0.4939, 0.0061, 0.631], ["O", 0.0348, 0.7528, 0.803], ["Zn", 0.3829, 0.7361, 0.8329], ["Zn", 0.0804, 0.9531, 0.8045], ["O", 0.9523, 0.8547, 0.8516], ["Y", 0.7021, 0.7084, 0.6537], ["Zn", 0.2836, 0.3765, 0.7133], ["Zn", 0.7764, 0.5429, 0.7059], ["Y", 0.0118, 0.4809, 0.7223], ["O", 0.3281, 0.0571, 0.6885], ["O", 0.6311, 0.0432, 0.7901], ["O", 0.8542, 0.7114, 0.6849], ["O", 0.6473, 0.1765, 0.8603], ["O", 0.0315, 0.0719, 0.6941], ["O", 0.8608, 0.1556, 0.9584], ["Y", 0.8199, 0.862, 0.9333], ["Zn", 0.6742, 0.1823, 0.6452], ["O", 0.2388, 0.2297, 0.7396], ["Zn", 0.3438, 0.3313, 0.9475], ["O", 0.2205, 0.7444, 0.7604], ["O", 0.2782, 0.0518, 0.8032], ["O", 0.9813, 0.0207, 0.9047], ["O", 0.7813, 0.2643, 0.7317], ["Y", 0.0146, 0.2226, 0.9264], ["O", 0.5191, 0.5194, 0.629], ["O", 0.755, 0.4481, 0.914], ["O", 0.9602, 0.5344, 0.8567], ["O", 0.4633, 0.6463, 0.8533], ["O", 0.658, 0.828, 0.963], ["O", 0.2362, 0.25, 0.9145], ["O", 0.2353, 0.3564, 0.7893], ["O", 0.325, 0.3535, 0.676], ["Y", 0.3769, 0.2434, 0.7744], ["O", 0.8392, 0.6669, 0.6279], ["O", 0.8766, 0.5853, 0.7403], ["O", 0.3203, 0.1503, 0.96], ["O", 0.7867, 0.4819, 0.796], ["O", 0.0783, 0.8933, 0.734], ["O", 0.6453, 0.1053, 0.682], ["Y", 0.5579, 0.1936, 0.714], ["Zn", 0.1868, 0.5201, 0.9475], ["Zn", 0.8326, 0.0113, 0.6437], ["Y", 0.5112, 0.8552, 0.939], ["Y", 0.2666, 0.8527, 0.7179], ["Zn", 0.3062, 0.2543, 0.8786], ["O", 0.1813, 0.2969, 0.8557], ["Y", 0.3544, 0.4477, 0.8294], ["Zn", 0.3526, 0.5227, 0.6502], ["O", 0.7569, 0.9768, 0.8473], ["O", 0.8588, 0.038, 0.7462], ["Zn", 0.0088, 0.3628, 0.6486], ["O", 0.047, 0.4448, 0.7665], ["O", 0.707, 0.6809, 0.9064], ["O", 0.3257, 0.1689, 0.6303], ["Y", 0.0793, 0.4251, 0.8678], ["Y", 0.9871, 0.0728, 0.8565], ["O", 0.5416, 0.2288, 0.8062], ["Y", 0.5024, 0.3475, 0.6532], ["Y", 0.1725, 0.0233, 0.9249], ["O", 0.0976, 0.4767, 0.9115], ["O", 0.6607, 0.9093, 0.9041], ["Zn", 0.6113, 0.4238, 0.8193], ["O", 0.9998, 0.0659, 0.8082]]}, "structure_after_r2scan": {"lattice_angstrom": [[9.567, 5.524, 0.0], [-9.567, 5.524, 0.0], [0.0, 0.0, 47.493]], "sites_fractional": [["Ga", 0.9991, 0.5034, 0.5915], ["Ga", 0.1659, 0.8357, 0.5915], ["Ga", 0.9974, 0.9996, 0.5903], ["Ga", 0.1653, 0.3379, 0.5913], ["Ga", 0.3334, 0.6707, 0.594], ["Ga", 0.3312, 0.168, 0.5904], ["Ga", 0.5028, 0.5059, 0.5896], ["Ga", 0.6638, 0.837, 0.5889], ["Ga", 0.4975, 1.0, 0.5911], ["Ga", 0.6679, 0.3353, 0.5901], ["Ga", 0.8342, 0.6674, 0.5899], ["Ga", 0.8345, 0.1708, 0.5903], ["N", 0.1676, 0.6695, 0.5783], ["N", 0.3324, 0.0023, 0.5776], ["N", 0.1653, 0.1699, 0.5778], ["N", 0.3332, 0.504, 0.5782], ["N", 0.4959, 0.8345, 0.5772], ["N", 0.4989, 0.3351, 0.5774], ["N", 0.6687, 0.6717, 0.5765], ["N", 0.833, 0.0038, 0.5768], ["N", 0.6654, 0.1661, 0.5774], ["N", 0.8331, 0.5006, 0.5766], ["N", 0.001, 0.8358, 0.577], ["N", 0.9998, 0.3373, 0.5774], ["Ga", 0.1673, 0.6671, 0.537], ["Ga", 0.3331, 1.0, 0.5364], ["Ga", 0.1665, 0.1674, 0.5364], ["Ga", 0.333, 0.5011, 0.5368], ["Ga", 0.4985, 0.833, 0.5363], ["Ga", 0.4999, 0.3335, 0.5362], ["Ga", 0.6673, 0.6674, 0.5358], ["Ga", 0.8335, 0.0008, 0.5359], ["Ga", 0.6664, 0.1662, 0.5363], ["Ga", 0.8338, 0.5001, 0.536], ["Ga", 0.0005, 0.8337, 0.5362], ["Ga", 0.0001, 0.3342, 0.5363], ["N", 0.0, 0.5, 0.5226], ["N", 0.1667, 0.8333, 0.5226], ["N", 0.0, 0.0, 0.5226], ["N", 0.1667, 0.3333, 0.5226], ["N", 0.3333, 0.6667, 0.5226], ["N", 0.3333, 0.1667, 0.5226], ["N", 0.5, 0.5, 0.5226], ["N", 0.6667, 0.8333, 0.5226], ["N", 0.5, 0.0, 0.5226], ["N", 0.6667, 0.3333, 0.5226], ["N", 0.8333, 0.6667, 0.5226], ["N", 0.8333, 0.1667, 0.5226], ["Ga", 0.0, 0.5, 0.4814], ["Ga", 0.1667, 0.8333, 0.4814], ["Ga", 0.0, 0.0, 0.4814], ["Ga", 0.1667, 0.3333, 0.4814], ["Ga", 0.3333, 0.6667, 0.4814], ["Ga", 0.3333, 0.1667, 0.4814], ["Ga", 0.5, 0.5, 0.4814], ["Ga", 0.6667, 0.8333, 0.4814], ["Ga", 0.5, 0.0, 0.4814], ["Ga", 0.6667, 0.3333, 0.4814], ["Ga", 0.8333, 0.6667, 0.4814], ["Ga", 0.8333, 0.1667, 0.4814], ["N", 0.1667, 0.6667, 0.4679], ["N", 0.3333, 1.0, 0.4679], ["N", 0.1667, 0.1667, 0.4679], ["N", 0.3333, 0.5, 0.4679], ["N", 0.5, 0.8333, 0.4679], ["N", 0.5, 0.3333, 0.4679], ["N", 0.6667, 0.6667, 0.4679], ["N", 0.8333, 1.0, 0.4679], ["N", 0.6667, 0.1667, 0.4679], ["N", 0.8333, 0.5, 0.4679], ["N", 0.0, 0.8333, 0.4679], ["N", 1.0, 0.3333, 0.4679], ["Ga", 0.1667, 0.6667, 0.4267], ["Ga", 0.3333, 1.0, 0.4267], ["Ga", 0.1667, 0.1667, 0.4267], ["Ga", 0.3333, 0.5, 0.4267], ["Ga", 0.5, 0.8333, 0.4267], ["Ga", 0.5, 0.3333, 0.4267], ["Ga", 0.6667, 0.6667, 0.4267], ["Ga", 0.8333, 1.0, 0.4267], ["Ga", 0.6667, 0.1667, 0.4267], ["Ga", 0.8333, 0.5, 0.4267], ["Ga", 0.0, 0.8333, 0.4267], ["Ga", 1.0, 0.3333, 0.4267], ["N", 0.0, 0.5, 0.4132], ["N", 0.1667, 0.8333, 0.4132], ["N", 0.0, 0.0, 0.4132], ["N", 0.1667, 0.3333, 0.4132], ["N", 0.3333, 0.6667, 0.4132], ["N", 0.3333, 0.1667, 0.4132], ["N", 0.5, 0.5, 0.4132], ["N", 0.6667, 0.8333, 0.4132], ["N", 0.5, 0.0, 0.4132], ["N", 0.6667, 0.3333, 0.4132], ["N", 0.8333, 0.6667, 0.4132], ["N", 0.8333, 0.1667, 0.4132], ["Ga", 0.0, 0.5, 0.372], ["Ga", 0.1667, 0.8333, 0.372], ["Ga", 0.0, 0.0, 0.372], ["Ga", 0.1667, 0.3333, 0.372], ["Ga", 0.3333, 0.6667, 0.372], ["Ga", 0.3333, 0.1667, 0.372], ["Ga", 0.5, 0.5, 0.372], ["Ga", 0.6667, 0.8333, 0.372], ["Ga", 0.5, 0.0, 0.372], ["Ga", 0.6667, 0.3333, 0.372], ["Ga", 0.8333, 0.6667, 0.372], ["Ga", 0.8333, 0.1667, 0.372], ["N", 0.1667, 0.6667, 0.3586], ["N", 0.3333, 1.0, 0.3586], ["N", 0.1667, 0.1667, 0.3586], ["N", 0.3333, 0.5, 0.3586], ["N", 0.5, 0.8333, 0.3586], ["N", 0.5, 0.3333, 0.3586], ["N", 0.6667, 0.6667, 0.3586], ["N", 0.8333, 1.0, 0.3586], ["N", 0.6667, 0.1667, 0.3586], ["N", 0.8333, 0.5, 0.3586], ["N", 0.0, 0.8333, 0.3586], ["N", 1.0, 0.3333, 0.3586], ["H", 0.3333, 1.0, 0.3371], ["H", 0.1667, 0.1667, 0.3371], ["H", 0.3333, 0.5, 0.3371], ["H", 0.5, 0.8333, 0.3371], ["H", 0.6667, 0.6667, 0.3371], ["H", 0.6667, 0.1667, 0.3371], ["H", 0.8333, 0.5, 0.3371], ["H", 0.0, 0.8333, 0.3371], ["H", 1.0, 0.3333, 0.3371], ["Ga", 0.0009, 0.4973, 0.0017], ["Ga", 0.1679, 0.8305, 0.0072], ["Ga", 0.0024, 0.9998, 0.9973], ["Ga", 0.1656, 0.3317, 0.0003], ["Ga", 0.3376, 0.6671, 0.0002], ["Ga", 0.3291, 0.1588, 0.9979], ["Ga", 0.503, 0.4989, 0.9984], ["Ga", 0.6676, 0.8325, 0.001], ["Ga", 0.5002, 0.9997, 0.9988], ["Ga", 0.6658, 0.3293, 0.0064], ["Ga", 0.8333, 0.6646, 0.9968], ["Ga", 0.8375, 0.1633, 0.9962], ["N", 0.1698, 0.6649, 0.0149], ["N", 0.3342, 0.9989, 0.0141], ["N", 0.1665, 0.1644, 0.013], ["N", 0.3368, 0.499, 0.0131], ["N", 0.5011, 0.8342, 0.0141], ["N", 0.4971, 0.3277, 0.0131], ["N", 0.6689, 0.6634, 0.0128], ["N", 0.837, 0.9989, 0.013], ["N", 0.6705, 0.1643, 0.0128], ["N", 0.8326, 0.4997, 0.0132], ["N", 0.9989, 0.8297, 0.0127], ["N", 0.9986, 0.3301, 0.0137], ["Ga", 0.1678, 0.6654, 0.0558], ["Ga", 0.3353, 0.002, 0.0552], ["Ga", 0.166, 0.166, 0.0539], ["Ga", 0.3338, 0.4997, 0.0541], ["Ga", 0.5001, 0.8334, 0.0545], ["Ga", 0.4976, 0.3328, 0.0547], ["Ga", 0.6668, 0.6661, 0.0539], ["Ga", 0.8344, 0.0006, 0.0538], ["Ga", 0.668, 0.1645, 0.0545], ["Ga", 0.8343, 0.5019, 0.055], ["Ga", 0.9976, 0.8334, 0.0545], ["Ga", 0.9994, 0.3314, 0.0543], ["N", 0.0, 0.5, 0.0682], ["N", 0.1667, 0.8333, 0.0682], ["N", 0.0, 0.0, 0.0682], ["N", 0.1667, 0.3333, 0.0682], ["N", 0.3333, 0.6667, 0.0682], ["N", 0.3333, 0.1667, 0.0682], ["N", 0.5, 0.5, 0.0682], ["N", 0.6667, 0.8333, 0.0682], ["N", 0.5, 0.0, 0.0682], ["N", 0.6667, 0.3333, 0.0682], ["N", 0.8333, 0.6667, 0.0682], ["N", 0.8333, 0.1667, 0.0682], ["Ga", 0.0, 0.5, 0.1094], ["Ga", 0.1667, 0.8333, 0.1094], ["Ga", 0.0, 0.0, 0.1094], ["Ga", 0.1667, 0.3333, 0.1094], ["Ga", 0.3333, 0.6667, 0.1094], ["Ga", 0.3333, 0.1667, 0.1094], ["Ga", 0.5, 0.5, 0.1094], ["Ga", 0.6667, 0.8333, 0.1094], ["Ga", 0.5, 0.0, 0.1094], ["Ga", 0.6667, 0.3333, 0.1094], ["Ga", 0.8333, 0.6667, 0.1094], ["Ga", 0.8333, 0.1667, 0.1094], ["N", 0.1667, 0.6667, 0.1228], ["N", 0.3333, 1.0, 0.1228], ["N", 0.1667, 0.1667, 0.1228], ["N", 0.3333, 0.5, 0.1228], ["N", 0.5, 0.8333, 0.1228], ["N", 0.5, 0.3333, 0.1228], ["N", 0.6667, 0.6667, 0.1228], ["N", 0.8333, 1.0, 0.1228], ["N", 0.6667, 0.1667, 0.1228], ["N", 0.8333, 0.5, 0.1228], ["N", 0.0, 0.8333, 0.1228], ["N", 1.0, 0.3333, 0.1228], ["Ga", 0.1667, 0.6667, 0.1641], ["Ga", 0.3333, 1.0, 0.1641], ["Ga", 0.1667, 0.1667, 0.1641], ["Ga", 0.3333, 0.5, 0.1641], ["Ga", 0.5, 0.8333, 0.1641], ["Ga", 0.5, 0.3333, 0.1641], ["Ga", 0.6667, 0.6667, 0.1641], ["Ga", 0.8333, 1.0, 0.1641], ["Ga", 0.6667, 0.1667, 0.1641], ["Ga", 0.8333, 0.5, 0.1641], ["Ga", 0.0, 0.8333, 0.1641], ["Ga", 1.0, 0.3333, 0.1641], ["N", 0.0, 0.5, 0.1775], ["N", 0.1667, 0.8333, 0.1775], ["N", 0.0, 0.0, 0.1775], ["N", 0.1667, 0.3333, 0.1775], ["N", 0.3333, 0.6667, 0.1775], ["N", 0.3333, 0.1667, 0.1775], ["N", 0.5, 0.5, 0.1775], ["N", 0.6667, 0.8333, 0.1775], ["N", 0.5, 0.0, 0.1775], ["N", 0.6667, 0.3333, 0.1775], ["N", 0.8333, 0.6667, 0.1775], ["N", 0.8333, 0.1667, 0.1775], ["Ga", 0.0, 0.5, 0.2187], ["Ga", 0.1667, 0.8333, 0.2187], ["Ga", 0.0, 0.0, 0.2187], ["Ga", 0.1667, 0.3333, 0.2187], ["Ga", 0.3333, 0.6667, 0.2187], ["Ga", 0.3333, 0.1667, 0.2187], ["Ga", 0.5, 0.5, 0.2187], ["Ga", 0.6667, 0.8333, 0.2187], ["Ga", 0.5, 0.0, 0.2187], ["Ga", 0.6667, 0.3333, 0.2187], ["Ga", 0.8333, 0.6667, 0.2187], ["Ga", 0.8333, 0.1667, 0.2187], ["N", 0.1667, 0.6667, 0.2322], ["N", 0.3333, 1.0, 0.2322], ["N", 0.1667, 0.1667, 0.2322], ["N", 0.3333, 0.5, 0.2322], ["N", 0.5, 0.8333, 0.2322], ["N", 0.5, 0.3333, 0.2322], ["N", 0.6667, 0.6667, 0.2322], ["N", 0.8333, 1.0, 0.2322], ["N", 0.6667, 0.1667, 0.2322], ["N", 0.8333, 0.5, 0.2322], ["N", 0.0, 0.8333, 0.2322], ["N", 1.0, 0.3333, 0.2322], ["H", 0.3333, 1.0, 0.2537], ["H", 0.1667, 0.1667, 0.2537], ["H", 0.3333, 0.5, 0.2537], ["H", 0.5, 0.8333, 0.2537], ["H", 0.6667, 0.6667, 0.2537], ["H", 0.6667, 0.1667, 0.2537], ["H", 0.8333, 0.5, 0.2537], ["H", 0.0, 0.8333, 0.2537], ["H", 1.0, 0.3333, 0.2537], ["Zn", 0.7047, 0.0566, 0.8829], ["Zn", 0.6558, 0.5247, 0.9344], ["O", 0.3506, 0.6789, 0.6326], ["O", 0.4842, 0.4483, 0.795], ["Y", 0.4124, 0.0932, 0.8446], ["Y", 0.8145, 0.1257, 0.7054], ["O", 0.4089, 0.0325, 0.7491], ["O", 0.3315, 0.5319, 0.7313], ["O", 0.4404, 0.7414, 0.7921], ["O", 0.1666, 0.8432, 0.6306], ["O", 0.1861, 0.5227, 0.8239], ["Y", 0.6957, 0.2527, 0.7777], ["O", 0.9725, 0.327, 0.689], ["Y", 0.681, 0.8669, 0.7783], ["Y", 0.7283, 0.4002, 0.8709], ["O", 0.4395, 0.8273, 0.7064], ["O", 0.6565, 0.3226, 0.6285], ["O", 0.3366, 0.6722, 0.9615], ["Zn", 0.8407, 0.6873, 0.8234], ["O", 0.996, 0.5069, 0.6303], ["Y", 0.2673, 0.5509, 0.7716], ["O", 0.0046, 0.9828, 0.9591], ["O", 0.4429, 0.3097, 0.8535], ["O", 0.0224, 0.5253, 0.9645], ["O", 0.7503, 0.9208, 0.6808], ["Y", 0.1474, 0.1659, 0.6555], ["O", 0.8731, 0.2692, 0.8112], ["Y", 0.1157, 0.8025, 0.8651], ["Y", 0.5132, 0.8542, 0.6631], ["Y", 0.3746, 0.9122, 0.7869], ["Y", 0.9545, 0.58, 0.9283], ["O", 0.9886, 0.006, 0.6289], ["Zn", 0.0302, 0.7394, 0.761], ["O", 0.5051, 0.4722, 0.9601], ["O", 0.6653, 0.8511, 0.6277], ["O", 0.9045, 0.2064, 0.8826], ["O", 0.1699, 0.3413, 0.9617], ["Y", 0.0068, 0.6765, 0.6551], ["Y", 0.878, 0.876, 0.717], ["Y", 0.9863, 0.5125, 0.8078], ["O", 0.3188, 0.8564, 0.8397], ["O", 0.0879, 0.7864, 0.9107], ["O", 0.7447, 0.7337, 0.7961], ["Y", 0.6734, 0.5549, 0.767], ["Zn", 0.4997, 0.6929, 0.7161], ["Y", 0.9917, 0.2043, 0.7808], ["O", 0.6146, 0.3906, 0.6913], ["O", 0.5768, 0.3327, 0.7534], ["O", 0.0883, 0.6527, 0.6966], ["O", 0.6633, 0.7267, 0.7398], ["Zn", 0.326, 0.9982, 0.6476], ["O", 0.5099, 0.6505, 0.6765], ["O", 0.8377, 0.1788, 0.6304], ["O", 0.6972, 0.5586, 0.8494], ["Zn", 0.7147, 0.0992, 0.8282], ["Zn", 0.1847, 0.0629, 0.7134], ["O", 0.158, 0.3434, 0.6306], ["O", 0.2434, 0.0301, 0.8777], ["Y", 0.6475, 0.7287, 0.8673], ["O", 0.49, 0.0011, 0.9613], ["O", 0.8351, 0.6606, 0.9578], ["O", 0.4915, 0.0009, 0.6306], ["O", 0.0186, 0.7323, 0.8022], ["Zn", 0.3646, 0.7125, 0.8327], ["Zn", 0.0618, 0.9356, 0.8083], ["O", 0.9642, 0.8509, 0.8489], ["Y", 0.7011, 0.7072, 0.6535], ["Zn", 0.3276, 0.3834, 0.7125], ["Zn", 0.7619, 0.5481, 0.7064], ["Y", 0.9788, 0.4664, 0.7234], ["O", 0.3183, 0.0334, 0.6881], ["O", 0.6214, 0.0275, 0.7916], ["O", 0.8524, 0.7143, 0.6851], ["O", 0.6314, 0.1616, 0.8613], ["O", 0.0316, 0.0717, 0.6943], ["O", 0.8519, 0.1582, 0.9586], ["Y", 0.8096, 0.8464, 0.9327], ["Zn", 0.6682, 0.1751, 0.6458], ["O", 0.3149, 0.2284, 0.7313], ["Zn", 0.3325, 0.322, 0.9472], ["O", 0.2099, 0.7275, 0.7605], ["O", 0.2601, 0.0311, 0.8043], ["O", 0.9682, 0.0061, 0.904], ["O", 0.7649, 0.2568, 0.7328], ["Y", 0.002, 0.211, 0.9265], ["O", 0.5208, 0.5187, 0.6285], ["O", 0.7442, 0.4334, 0.9141], ["O", 0.9578, 0.529, 0.8578], ["O", 0.4346, 0.6147, 0.8545], ["O", 0.6545, 0.8254, 0.963], ["O", 0.2224, 0.2405, 0.9144], ["O", 0.2156, 0.3239, 0.7864], ["O", 0.3244, 0.3546, 0.6735], ["Y", 0.3663, 0.2251, 0.7752], ["O", 0.8386, 0.6648, 0.628], ["O", 0.8632, 0.5792, 0.7411], ["O", 0.3106, 0.1417, 0.9601], ["O", 0.7721, 0.4661, 0.7989], ["O", 0.0723, 0.8874, 0.7343], ["O", 0.6274, 0.1008, 0.6829], ["Y", 0.534, 0.1907, 0.7157], ["Zn", 0.18, 0.5124, 0.947], ["Zn", 0.8312, 0.0101, 0.6444], ["Y", 0.504, 0.8489, 0.9395], ["Y", 0.2615, 0.839, 0.7182], ["Zn", 0.2847, 0.234, 0.8782], ["O", 0.1553, 0.2703, 0.8546], ["Y", 0.3318, 0.4205, 0.8284], ["Zn", 0.3512, 0.5206, 0.6502], ["O", 0.7329, 0.9522, 0.8485], ["O", 0.8499, 0.0335, 0.7472], ["Zn", 0.0027, 0.3591, 0.6491], ["O", 0.0331, 0.4299, 0.7663], ["O", 0.6937, 0.6652, 0.9064], ["O", 0.3234, 0.1643, 0.6304], ["Y", 0.0674, 0.4084, 0.8676], ["Y", 0.9627, 0.0528, 0.8566], ["O", 0.5239, 0.2077, 0.8069], ["Y", 0.5029, 0.346, 0.6522], ["Y", 0.1622, 0.0137, 0.9248], ["O", 0.0835, 0.46, 0.9116], ["O", 0.6458, 0.8904, 0.9043], ["Zn", 0.5925, 0.4055, 0.8209], ["O", 0.9657, 0.0399, 0.808]]}, "definitions": "The barrier for holes is the channel's valence edge less the insulator's, and that for electrons is the insulator's conduction edge less the channel's. By our own rule, the glass's valence edge passes over one filled level for every 20 anions, which in oxides usually puts it 0.2 to 0.7 eV under the highest, and with nitrogen can put it further. Its conduction edge passes over up to as many empty levels that are spread over fewer than ten atoms.", "run_times": ["r²SCAN and HSE06 on the channel's crystal (4 atoms): 11 s on 16 vCPUs (Intel Xeon).", "melt, quench and vibrations of the glass with PET-MAD, 6 runs (108 atoms): 1,004 to 2,085 s each on 4 vCPUs (AMD EPYC, Intel Xeon).", "r²SCAN relaxation of the glass in the DFT code, 6 runs (108 atoms): 96 to 757 s each on 16 vCPUs (AMD EPYC, Intel Xeon).", "levels of the glass in the DFT code, once with HSE06 and twice with dielectric-dependent PBE0, 6 runs (108 atoms): 250 to 491 s each on 16 vCPUs (AMD EPYC, Intel Xeon).", "melt and quench of the insulator on the channel with PET-MAD, 10 runs (292 atoms): 1,093 to 6,778 s each on 16 vCPUs (AMD EPYC, Intel Xeon).", "r²SCAN relaxation of the stack in the DFT code, 10 runs (382 atoms): 289 to 1,125 s each on 16 vCPUs (AMD EPYC, Intel Xeon)."]}